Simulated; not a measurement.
{"formula": "CsSrSbCl6", "space_group": "P312", "property": "effective masses", "method": {"name": "r²SCAN+rVV10 without spin–orbit coupling or phonons, as the bare bands' conductivity masses, averaged over each edge's carriers at 300 K", "program": "The DFT code and BoltzTraP2 26.3.1", "known_error": "We have no test on bands as narrow as its holes', whose masses depend strongly on the functional, and whose real carriers often hop as small polarons, while in our tests the electrons' masses of 12 semiconductors were 8% off HSE06's."}, "notes": ["A carrier's mass is the harmonic mean over directions.", "The distance to the next band is the least at one k-point, among the states within 0.1 eV of the edge.", "Spin–orbit coupling on its heavy atoms can change the masses markedly.", "Coordinates of k are in the reciprocal axes of the conventional cell.", "The remaining notes are on the crystal's structure and ground state.", "The gap of a halide in r²SCAN+rVV10 is typically 25 to 35% too narrow, by our tests.", "With spin–orbit coupling a gap in r²SCAN+rVV10 is usually too narrow, so it needn't be nearer the real one than the gap without."], "values": {"electron_mass_mₑ": 1.4, "electron_masses_by_direction_mₑ": {"in the ab plane": 1.5, "along c": 1.1}, "electron_density_of_states_mass_mₑ": 2.0, "effective_density_of_conduction_states_at_300_K_per_cm3": 6.9e+19, "conduction_bottom_at": "near k = (0.33, 0.33, 0.25)", "distance_to_the_next_conduction_band_eV": 0.27, "hole_mass_mₑ": 22, "hole_masses_by_direction_mₑ": {"in the ab plane": 23, "along c": 19}, "hole_density_of_states_mass_mₑ": 20, "effective_density_of_valence_states_at_300_K_per_cm3": 2.3e+21, "valence_top_at": "near k = (0.67, −0.33, 0.33)", "distance_to_the_next_valence_band_eV": 1.27}, "structure": {"cell": {"a": 7.307, "c": 7.203}, "sites": [["Cs", "1a", 0, 0, 0], ["Sr", "1d", "1/3", "2/3", 0.5], ["Sb", "1f", "2/3", "1/3", 0.5], ["Cl", "6l", 0.3877, 0.0224, 0.716]], "relaxed_in": "r²SCAN+rVV10", "starting_structure": "a calculated one from the Alexandria database"}, "ground_state": {"method": "r²SCAN+rVV10", "program": "dft", "energy_above_hull_meV_per_atom": 89, "magnetic_order": "none"}, "run_times": {"this_property": ["r²SCAN+rVV10 single point with band energies, 2 runs (9 atoms, 4×4×4 k-mesh): 12 s (bands at 2 k-points) and 20 s (bands at 33 k-points) on 4 vCPUs (Intel Xeon).", "r²SCAN+rVV10 single point with band energies, 4 runs (9 atoms, 4×4×4 k-mesh): from 14 s (bands at 67 k-points) to 38 s (bands at 320 k-points) on 16 vCPUs (Intel Xeon), summing to 91 s.", "BoltzTraP2, band interpolation and Boltzmann transport (9 atoms, 4 bands, 250 irreducible k-points): 4 s on 4 vCPUs (Intel Xeon).", "Together these used 27 vCPU-minutes."]}}